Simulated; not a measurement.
{"step": "AlH* → Al* + H*", "face": "Pt(111)", "about": "Part of a network of reactions for the thermal atomic layer deposition of Pt on itself. The slab was cut from the crystal at rev-vdW-DF2's lattice (a = 3.954 Å), and is 6.8 Å thick, with its lowest 50% of atoms held. In rev-vdW-DF2's tests of this slab with Cl, CO and an adatom, a finer k-mesh than the energies' moved an energy of adsorption by up to 0.02 eV (1.5%), a wider cell (where the site was the same) by 0.03 eV (1.7%), and more held layers by 0.04 eV (2.7%), where the percentages are of those energies' mean size.", "method": "Plane-wave PAW DFT in our DFT code. rev-vdW-DF2 made the structures and vibrations, from starts that learned potentials proposed, and r²SCAN+rVV10, optB88-vdW and RPBE are single points on those structures. optB88-vdW is close kin to rev-vdW-DF2, so their agreement shows little, and RPBE has no dispersion, so it binds large fragments too weakly. A star marks what is adsorbed. Each fragment is alone in its cell on a clean face, where a film that grows is crowded and rough. Energies are electronic, with no zero-point energy unless they say so. The slab is Pt76, with its lowest 38 atoms held, in a cell of 1.29 nm² by 22.5 Å, with a dipole correction. Its k-mesh is 2×2 shifted for structures and 3×3 shifted for energies, which are extrapolated from a Gaussian smearing of 0.2 eV. Each energy had a search for lower electronic states. rev-vdW-DF2's also tested for a magnet, and the other methods have spin only where it found one. Wavenumbers are with the slab held still, so by the reduced mass the stretch of a bond to one of its atoms is too low, by up to about half where that atom is much the lighter. Reactants and products are each at their lowest found, and apart, from runs that aren't among those timed here. Atoms count as bonded within 1.22 times the sum of their covalent radii plus 0.1 Å, and hollows of different stacking aren't told apart.", "search": "The learned potential PET-MAD began 18 scans and 40 guesses with the bonds half made, and refined the lowest, which it also tried at 24 other places. Another learned potential climbed from 32 copies of the lowest tops. DFT tried 3 of the lowest paths, and a lower one may exist. Moves between sites and conformers are taken to be faster than the step. One calculator jumped between all these structures, which is the likely cause of any warning on its trajectory's energy.", "known_errors": ["Against 15 barriers of small molecules on Ru, Rh, Ir and NiAl, derived from measurements (three are those of functionals that match molecular beams, one of them RPBE), the mean absolute error was 0.41 eV (46% of the mean size) in rev-vdW-DF2, 0.50 (55%) in r²SCAN+rVV10, 0.35 (39%) in optB88-vdW and 0.16 (18%) in RPBE. On average rev-vdW-DF2 put the 7 from the gas 0.56 eV (77%) too low, the 5 splittings on the surface 0.29 eV (31%) too low and the 3 recombinations 0.28 eV (22%) too high. In rev-vdW-DF2, 29 differences between them of over 0.2 eV (0.87 on average) were 58% off, and 86% had the right sign. So rev-vdW-DF2 missed our pass mark (0.2 eV and 25%, with differences under 50% off and 85% right in sign). RPBE met it. Trends between faces are barely tested. No measured case had a halogen, a precursor or a large ligand, or was on Mo or a silicide.", "In all 26 whole reactions that were checked against tabulated enthalpies (of metal halides, carbonyls and RuO₄), all four methods put the way from the gaseous precursor to the film too far uphill, by a mean 1.6 to 1.9 eV a molecule (47% to 57% of the mean size). Their spread doesn't show this error, and how it's shared among the steps is unknown.", "A random 162 steps were searched again on PET-MAD alone, about three times as hard and from another seed. In rev-vdW-DF2 its top was over 0.1 eV lower (about 14% of a typical barrier) in 24, and that much higher in 11. Only 10 of the lower ones were converged saddles that lead to the products, and those were at most 0.5 eV lower.", "As a test of the program alone, VASP made r²SCAN+rVV10 single points on the same structures for 1099 steps of smaller fragments without spin. Its barriers differed from our DFT code's by a mean 0.004 eV (0.6% of their mean size), and by at most 0.03."], "outcome": "On the lowest proposed path DFT found no saddle, and its start relaxed straight to the products. The top is no stationary point: DFT relaxed it with its reacting coordinates held where PET-MAD's path was highest, and with springs on any other bond within the adsorbate that was about to part.", "top_above_the_reactants_eV": {"r²SCAN+rVV10": 0.2, "optB88-vdW": 0.3, "RPBE": 0.38}, "reaction_energy_eV": {"rev-vdW-DF2": -0.02, "r²SCAN+rVV10": -0.07, "optB88-vdW": 0.08, "RPBE": 0.16, "range": "0.23 eV, of values near zero (0.15 eV without RPBE)", "signs": "differ"}, "rates": {"about": "By transition-state theory, at kT/h over the highest in free energy of the top and the two sides, with no tunnelling, diffusion or count of equivalent paths. Where two fragments meet, a constant is per site, and is to be multiplied by both coverages. The adsorbate's atoms vibrate harmonically on a rigid slab, with imaginary modes and those under 50 cm⁻¹ raised to that, which understates the entropy of what is loosely bound.", "°C": [200, 300, 400], "forward": {"rev-vdW-DF2_zero_point_change_to_the_top_eV": -0.03, "rev-vdW-DF2_prefactor_over_the_top_at_300_°C_per_s": "1.4e+13", "log10_rate_constant_per_s": {"rev-vdW-DF2": [11.2, 11.6, 11.8], "r²SCAN+rVV10": [11.3, 11.7, 12.0], "optB88-vdW": [10.3, 10.8, 11.2], "RPBE": [9.4, 10.1, 10.6], "range": [1.9, 1.6, 1.4], "range_without_RPBE": [1.0, 0.9, 0.8]}}, "backward": {"rev-vdW-DF2_zero_point_change_to_the_top_eV": 0.0, "rev-vdW-DF2_prefactor_over_the_top_at_300_°C_per_s": "2.3e+13", "log10_rate_constant_per_s": {"rev-vdW-DF2": [10.8, 11.3, 11.7], "r²SCAN+rVV10": [10.4, 11.0, 11.4], "optB88-vdW": [11.1, 11.5, 11.9], "RPBE": [11.0, 11.5, 11.8], "range": [0.7, 0.5, 0.5], "range_without_RPBE": [0.7, 0.5, 0.5]}}}, "in_rev-vdW-DF2": {"apart": {"AlH*": "Al to 3 Pt", "Al*": "Al to 3 Pt", "H*": "H to 3 Pt"}, "along_the_path": {"top": {"eV_against_the_top_on_the_structures_mesh": 0.0, "parting_Al1–H2_Å": 2.75, "bonded": "Al to 3 Pt; H to 1 Pt"}, "after": {"eV_against_the_top_on_the_structures_mesh": 0.0, "parting_Al1–H2_Å": 2.24, "bonded": "Al to 3 Pt; H to 1 Pt"}}, "at_the_top": {"bonds_to_the_slab_Å": {"Al1–Pt(s)": [2.39, 2.4, 2.47], "H2–Pt(s)": [1.59]}, "bader_charge_e": 1.46, "bader_charges_e": {"Al1": 1.45, "H2": 0.01}, "work_function_eV": {"clean": 5.95, "with_it": 5.4}, "d_band_centre_of_the_bonded_atoms_when_clean_eV": -2.18, "largest_move_of_a_slab_atom_Å": 0.17, "wavenumbers_cm-1": "281i 133 190 219 302 2032", "structure_Å": "Al1 0.00 0.00 1.78; H2 1.02 2.53 1.48; Pt(s) -1.66 -0.04 0.05; Pt(s) 1.09 -1.24 0.05; Pt(s) 0.72 1.71 0.15"}}, "run_times": ["a search for a fragment's poses with the learned potential PET-MAD (78 atoms): 111 s on 16 vCPUs (AMD EPYC).", "a search for a step's saddles with the learned potential PET-MAD (78 atoms): 809 s on 16 vCPUs (Intel Xeon).", "rev-vdW-DF2 search for a saddle and its ends in our DFT code, with the learned potential PET-MAD choosing the steps, 2 runs (78 atoms): 482 to 1,650 s each on 16 vCPUs (AMD EPYC).", "rev-vdW-DF2 relaxation of a slab in our DFT code (76 atoms): 85 s on 16 vCPUs (Intel Xeon).", "rev-vdW-DF2 single point on a slab in our DFT code, with a search for lower electronic states, 3 runs (76 to 78 atoms): 46 to 777 s each on 16 vCPUs (AMD EPYC, Intel Xeon).", "r²SCAN+rVV10 single point on a slab in our DFT code, with a search for lower electronic states, 2 runs (76 to 78 atoms): 208 to 304 s each on 16 vCPUs (AMD EPYC).", "optB88-vdW single point on a slab in our DFT code, with a search for lower electronic states, 2 runs (76 to 78 atoms): 71 to 102 s each on 16 vCPUs (AMD EPYC).", "RPBE single point on a slab in our DFT code, with a search for lower electronic states, 2 runs (76 to 78 atoms): 62 to 78 s each on 16 vCPUs (AMD EPYC, Intel Xeon).", "searches for saddles and their ends with a learned potential, and not DFT (78 atoms): 4 s on one shared H100.", "rev-vdW-DF2 force constants of an adsorbate by finite differences in our DFT code (78 atoms): 194 s on 16 vCPUs (AMD EPYC)."]}